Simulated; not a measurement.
{"formula": "Ca2Ni", "space_group": "Cmcm", "property": "relaxed structure and formation energy", "method": {"name": "r²SCAN", "program": "dft", "known_error": "On magnetic metals in our tests, it missed measured formation enthalpies by 0.08 eV per atom and volumes by 2% on average. Its competing phases and elements may have used any of our builds. Put on one zero, their energies agreed within 0.13 meV per atom in nine of ten, but about one magnetic run in fifty ended in another state."}, "notes": ["A learned potential took the relaxation's first steps, and DFT finished it. No distortion of lower symmetry was looked for, except any that an order of spins or orbitals brings, so the crystal may be unstable against one.", "The hull is built from a list of measured and predicted phases of these elements, in the same method. Most of those were relaxed by a learned potential and then loosely by DFT, which in a few left the potential's cell as it was.", "In our tests the cohesive energies of 22 transition metals missed by 0.4 eV per atom on average, and a compound carries its elements' errors in proportion.", "The states at the Fermi level are averaged over about 0.1 eV.", "A label such as Ca1 counts that element's sites, in the structure's order.", "The formation energy is relative to fcc Ca and ferromagnetic fcc Ni."], "caution": "Some of these results are doubtful; see the notes after them.", "values": {"formation_energy_eV_per_atom": -0.046, "energy_above_hull_meV_per_atom": 39, "cohesive_energy_eV_per_atom": 2.99, "band_gap_eV": 0.0, "states_at_fermi_level_per_eV_per_atom": 0.6, "unenhanced_sommerfeld_coefficient_mJ_per_K2_per_mol_of_atoms": 1.41, "density_g_per_cm3": 2.71, "volume_Å3_per_atom": 28.33, "magnetic_order": "antiferromagnetic", "kind_of_order_is_decided_in_this_method": false, "net_moment_μB_per_formula_unit": 0.0, "dimensions_of_bonding": 3, "is_polar": false, "nearest_neighbours_Å": {"Ni–Ni": 2.3, "Ca–Ni": 2.88}, "neighbours": {"Ca1": "6 Ni (2 at 2.88 and 4 at 3.05 Å) and 6 Ca (2 at 3.47 and 4 at 3.71 Å)", "Ca2": "1 Ni at 3.15 Å and 10 Ca (4 at 3.71, 4 at 3.89 and 2 at 4.03 Å)", "Ni": "2 Ni at 2.30 Å (123° apart) and 7 Ca (2 at 2.88, 4 at 3.05 and 1 at 3.15 Å)"}, "lowest_mixture_of_other_formulas": [{"formula": "Ca3Ni2", "space_group": "C2/m", "share_of_atoms": 0.833, "formation_energy_eV_per_atom": -0.102, "structure_is_from": "our own calculations"}, {"formula": "Ca", "share_of_atoms": 0.167}], "energy_above_that_mixture_meV_per_atom": 39}, "structure": {"cell": {"a": 4.228, "b": 19.945, "c": 4.032}, "sites": [["Ca", "4c", 0, 0.0708, 0.25], ["Ca", "4c", 0, 0.3144, 0.25], ["Ni", "4c", 0, 0.4725, 0.25]], "relaxed_in": "r²SCAN", "before_relaxation": {"source": "a calculated one from the Alexandria database", "space_group": "Cmcm", "cell": {"a": 4.206, "b": 19.904, "c": 4.051}, "sites": [["Ca", "4c", 0, 0.0713, 0.25], ["Ca", "4c", 0, 0.314, 0.25], ["Ni", "4c", 0, 0.4695, 0.25]]}}, "notes_on_the_results": {"notes": ["Another structure of this formula, one from OQMD in space group Pnma, lies 31 meV per atom below the crystal. That structure has a formation energy of −0.077 eV per atom and 29.0 Å³ per atom, and is listed with 12 atoms in its primitive cell. On its own mesh of k-points, that structure's gap is zero in r²SCAN.", "The magnetic order is undecided, since the lowest states are too close to rank with confidence. Only some starts reach its moments, and DFT often gives such a metal moments that the real one lacks, so this one's may not be real."]}, "run_times": {"relaxation_and_ground_state": ["The learned potential PET-OMat, first guess at the structure, which DFT may not use (6 atoms): 9 s on 4 vCPUs (AMD EPYC).", "r²SCAN single point, 11 runs: from 13 s (6 atoms, 243 k-points, light settings) to 45 s (6 atoms, 243 k-points, spin-polarised, light settings) on 4 vCPUs (Intel Xeon), summing to 6.4 min.", "r²SCAN single point, 6 runs (spin-polarised): from 15 s (12 atoms, 100 k-points, light settings) to 56 s (6 atoms, 560 k-points) on 16 vCPUs (Intel Xeon), summing to 3.1 min.", "r²SCAN relaxation (6 atoms, 270 k-points, spin-polarised, 6 steps): 61 s on 16 vCPUs (Intel Xeon).", "r²SCAN single point with band energies (12 atoms, 280 k-points, bands at 195 k-points, spin-polarised): 95 s on 16 vCPUs (Intel Xeon).", "Together these used 2.0 vCPU-hours."]}}